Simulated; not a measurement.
{"step": "SiH3N(CH3)2* → N(CH3)2* + SiH3*", "covered_by": "Mo*, 24 in the cell, or 19.4 a nm²", "face": "tetragonal MoSi₂(112)", "about": "Part of a network of reactions for the thermal atomic layer deposition of MoSi2 on itself. The slab was cut from the crystal at rev-vdW-DF2's lattice (a = 3.215, c = 7.867 Å), and is 8.3 Å thick, with its lowest 57% of atoms held and Si outermost. In rev-vdW-DF2 it had the lowest surface energy of 19 endings of 9 low-index faces that aren't polar, each in its smallest cell, at chemical potentials midway between those of the film's equilibria with its two neighbouring solids. In rev-vdW-DF2's tests of this slab with Cl, CO and an adatom, a finer k-mesh than the energies' moved an energy of adsorption by up to 0.02 eV (1.8%), a wider cell (where the site was the same) by 0.03 eV (2.3%), and more held layers by 0.09 eV (7.4%), where the percentages are of those energies' mean size. Its outer atoms shift off their symmetric places, in patterns that lie within 0.02 eV a cell of one another. The film is taken to be this form of the crystal, though it may grow in another, or be amorphous.", "method": "Plane-wave PAW DFT in our DFT code. rev-vdW-DF2 made the structures and vibrations, from starts that learned potentials proposed, and r²SCAN+rVV10, optB88-vdW and RPBE are single points on those structures. optB88-vdW is close kin to rev-vdW-DF2, so their agreement shows little. RPBE has no dispersion, so it binds large fragments too weakly, to the slab and to each other. A star marks what is adsorbed. Energies are electronic, with no zero-point energy unless they say so. PET-MAD ran with D3 dispersion. The slab is Mo24Si60, with its lowest 48 atoms held, in a cell of 1.24 nm² by 27.5 Å, with a dipole correction. Its k-mesh is 2×2 shifted for structures and 3×3 for energies, which are extrapolated from a Gaussian smearing of 0.2 eV. Each energy had a search for lower electronic states. rev-vdW-DF2's also tested for a magnet, and the other methods have spin only where it found one. In a bond or a structure the slab's atoms are marked (s) and the layer's (l), and z is from the slab's highest atom under the layer alone. Atoms count as bonded within 1.22 times the sum of their covalent radii plus 0.1 Å, and hollows of different stacking aren't told apart. Wavenumbers are with the slab held still, so by the reduced mass the stretch of a bond to one of its atoms is too low, by up to about half where that atom is much the lighter. The layer is held still too, so the stretch of a heavy atom's bond to one of its light atoms can be several times too low. The layer serves as the surface. Its atoms stay near their places in the lowest arrangement found in which all touch the slab, and none of the slab's moves by over about 1.8 Å. Each energy is taken against that layer alone. Whatever the equation names is added to the whole layer. Whether such a layer would form, or last at a process's temperature, isn't tested here. Each reactant and product is at its lowest found, in a cell of its own with the whole layer.", "the_layer_alone_in_rev-vdW-DF2": {"copies_by_their_bonds": {"Mo to 1 Si": 9, "Mo to 2 Mo and 5 Si": 6, "Mo to 1 Mo and 2 Si": 3, "Mo to 1 Mo and 3 Si": 3, "Mo to 2 Si": 3}, "contacts_of_bonding_length_between_copies": {"Mo–Mo": 73}}, "search": "The learned potential PET-MAD began 18 scans and 40 guesses with the bonds half made, and refined the lowest. DFT tried 2 of its lowest paths, and a lower one may exist. Moves between sites are taken to be faster than the step.", "known_errors": ["Against 15 barriers of small molecules on Ru, Rh, Ir and NiAl, derived from measurements (three are those of functionals that match molecular beams, one of them RPBE), the mean absolute error was 0.41 eV (46% of the mean size) in rev-vdW-DF2, 0.50 (55%) in r²SCAN+rVV10, 0.35 (39%) in optB88-vdW and 0.16 (18%) in RPBE. On average rev-vdW-DF2 put the 7 from the gas 0.56 eV (77%) too low, the 5 splittings on the surface 0.29 eV (31%) too low and the 3 recombinations 0.28 eV (22%) too high. In rev-vdW-DF2, 29 differences between them of over 0.2 eV (0.87 on average) were 58% off, and 86% had the right sign. So rev-vdW-DF2 missed our pass mark (0.2 eV and 25%, with differences under 50% off and 85% right in sign). RPBE met it. Trends between faces are barely tested. No measured case had a halogen, a precursor or a large ligand, or was on Mo or a silicide.", "That check is of clean faces. Among spectators only two values were checked, water's binding among O on Ru and CO's barrier to burning among O on Rh (with 0.44 of a layer, against the measured 0.5), and the mean absolute error was 0.18 eV (20% of the mean size) in rev-vdW-DF2, 0.33 (37%) in r²SCAN+rVV10, 0.18 (21%) in optB88-vdW and 0.27 (30%) in RPBE. These are too few for a pass.", "A lower arrangement may exist. A fragment that is no step's reactant has seldom had such a start.", "Of 161 random states and tops on covered faces, a search twice as long from another seed found one lower by over 0.1 eV for 29 (18%), by 1.12 eV at most, and only a higher one for 25. It found one for 1 of the 2 that had none.", "In 14 random cases with no spin in the narrower cells, VASP's r²SCAN+rVV10 gave the saddles' heights over their two ends within 0.008 eV of this program's on average (1.0% of their mean size), and 0.04 eV at worst."], "outcome": "The top is a saddle that was converged on DFT's forces, with a negative curvature along its mode. DFT relaxations from its two sides gave the structures before and after it. Those could stop at 0.05 eV/Å, so either may be a shelf and no true minimum.", "top_above_the_reactants_eV": {"covered": {"rev-vdW-DF2": 1.3, "r²SCAN+rVV10": 1.36, "optB88-vdW": 1.45, "RPBE": 1.58, "range": "0.28 eV, 20% of their mean size (0.15 eV without RPBE)"}, "clean": {"rev-vdW-DF2": 0.44, "r²SCAN+rVV10": 0.5, "optB88-vdW": 0.47, "RPBE": 0.41}}, "top_above_the_free_molecule_eV": {"covered": {"rev-vdW-DF2": -2.44, "r²SCAN+rVV10": -2.69, "optB88-vdW": -2.19, "RPBE": -1.13, "range": "1.56 eV, 74% of their mean size (0.50 eV without RPBE)", "signs": "agree"}, "clean": {"rev-vdW-DF2": -0.84, "r²SCAN+rVV10": -0.88, "optB88-vdW": -0.83, "RPBE": 0.19}}, "rise_of_the_top_from_the_clean_face_eV": {"rev-vdW-DF2": -1.61, "r²SCAN+rVV10": -1.82, "optB88-vdW": -1.36, "RPBE": -1.32, "range": "0.50 eV, 33% of their mean size (0.46 eV without RPBE)", "signs": "agree"}, "rates": {"about": "By transition-state theory, at kT/h over the highest in free energy of the top and the two sides, with no tunnelling, diffusion or count of equivalent paths. Where two fragments meet, a constant is per site, and is to be multiplied by both coverages. The adsorbate's atoms vibrate harmonically on a rigid slab, with imaginary modes and those under 50 cm⁻¹ raised to that, which understates the entropy of what is loosely bound. They leave out the layer's own vibrations and the entropy of its arrangements. The products apart have no energy here, so no rise to them is counted.", "°C": [200, 300, 400], "forward": {"rev-vdW-DF2_zero_point_change_to_the_top_eV": -0.09, "rev-vdW-DF2_prefactor_over_the_top_at_300_°C_per_s": "5.9e+12", "log10_rate_constant_per_s": {"rev-vdW-DF2": [-0.2, 2.1, 3.7], "r²SCAN+rVV10": [-0.8, 1.6, 3.2], "optB88-vdW": [-1.8, 0.8, 2.6], "RPBE": [-3.2, -0.4, 1.6], "range": [3.0, 2.5, 2.1], "range_without_RPBE": [1.6, 1.3, 1.1]}}, "from_the_gas": {"about": "Of an ideal gas that is trapped at every collision, and then either leaves or takes this step, on 15 sites a nm².", "collisions_per_site_and_s_at_10_Pa": [9300.0, 8500.0, 7800.0], "log10_chance_per_collision": {"rev-vdW-DF2": [0.0, 0.0, 0.0], "r²SCAN+rVV10": [0.0, 0.0, 0.0], "optB88-vdW": [0.0, 0.0, 0.0], "RPBE": [0.0, 0.0, 0.0], "range": [0.0, 0.0, 0.0], "range_without_RPBE": [0.0, 0.0, 0.0]}}}, "in_rev-vdW-DF2": {"apart": {"SiH3N(CH3)2*": "N to 1 Mo; Si to 4 Mo; H to 1 Mo (×2)", "SiH3*": "Si to 7 Mo; H to 1 Mo (×3)"}, "along_the_path": {"before": {"eV_against_the_top_on_the_structures_mesh": -0.8, "parting_N5–Si10_Å": 1.86, "bonded": "N to 1 Mo; Si to 5 Mo; H to 1 Mo (×3)"}, "top": {"eV_against_the_top_on_the_structures_mesh": 0.0, "parting_N5–Si10_Å": 2.28, "bonded": "N to 1 Mo; Si to 5 Mo; H to 1 Mo (×3)"}, "after": {"eV_against_the_top_on_the_structures_mesh": -1.46, "parting_N5–Si10_Å": 4.09, "bonded": "C to 1 Mo; N to 1 Mo; Si to 7 Mo; H to 1 Mo (×3)"}}, "at_the_top": {"bonds_to_the_slab_Å": {"N5–Mo(l)": [2.11], "Si10–Mo(l)": [2.51, 2.58, 2.59, 2.69, 2.77], "H11–Mo(l)": [1.87], "H12–Mo(l)": [1.86], "H13–Mo(l)": [1.87]}, "own_bonds_Å": {"C1–N5": 1.46, "N5–C6": 1.46, "N5–Si10": 2.28, "Si10–H11": 1.69, "Si10–H12": 1.75, "Si10–H13": 1.7}, "bader_charge_e": -1.0, "bader_charges_e": {"C1": 0.31, "N5": -1.13, "C6": 0.31, "Si10": 1.12}, "work_function_eV": {"the_layer_alone": 4.26, "with_it": 4.22}, "wavenumbers_cm-1": "249i 97 102 140 189 195 250 254 306 319 329 491 552 744 801 845 890 1019 1044 1056 1092 1100 1119 1192 1312 1368 1375 1397 1399 1412 1420 1436 1455 2857 2859 2913 2917 2956 2964", "structure_Å": "C1 0.00 0.00 5.27; H2 -0.70 -0.85 5.40; H3 0.90 -0.39 4.76; H4 0.29 0.37 6.27; N5 -0.62 1.07 4.48; C6 -1.71 1.67 5.25; H7 -1.36 1.99 6.25; H8 -2.54 0.95 5.38; H9 -2.12 2.55 4.73; Si10 0.78 2.49 3.37; H11 -0.31 3.60 4.04; H12 1.91 3.72 3.91; H13 1.90 1.43 4.06; Mo(l) -0.82 0.82 2.40; Mo(l) 2.57 4.13 2.22; Mo(l) 0.93 2.59 0.61; Mo(l) -1.26 3.80 2.44; Mo(l) 2.15 0.51 2.45"}}, "notes": ["SiH3N(CH3)2* is bound differently on the clean face (N to 1 Si), so the two faces' values are of unlike states."], "doubts": ["Some of these results are doubtful; see the notes after them."], "notes_on_the_results": {"doubts": ["SiH3N(CH3)2* moves distant atoms of the slab or the layer by up to 1.3 Å, so its energy may include a change of the face itself.", "In rev-vdW-DF2 2 of 5 starts of SiH3N(CH3)2* didn't stay as they were. The lowest of those became SiHN(CH3)2* + 2 H*, 1.08 eV below the given state, which may be short-lived.", "On PET-MAD 64 of 112 starts of SiH3N(CH3)2* broke up, so it may split as it lands. Its state is only the lowest that stayed whole.", "SiH3* moves distant atoms of the slab or the layer by up to 1.07 Å, so its energy may include a change of the face itself.", "In rev-vdW-DF2 1 of 2 starts of SiH3* didn't stay as they were. The lowest of those moved an atom of the surface by 1.8 Å, 0.57 eV below the given state, which may be short-lived.", "The top moves an atom of the slab or the layer by 0.79 Å, so it doesn't simply lie on the face as that was cut."]}, "run_times": ["a search for a fragment's layers with the learned potential PET-MAD (112 atoms): 2,851 s on 16 vCPUs (AMD EPYC).", "anneals by molecular dynamics, and relaxations with a learned potential, and not DFT (108 atoms): 99 s on one shared H100.", "relaxations with a learned potential, and not DFT (108 atoms): 1 s on one shared H100.", "rev-vdW-DF2 relaxation of a slab in our DFT code, 5 runs (108 atoms): 120 to 332 s each on 16 vCPUs (AMD EPYC, Intel Xeon).", "rev-vdW-DF2 single point on a slab in our DFT code, with a search for lower electronic states, 4 runs (108 to 121 atoms): 69 to 438 s each on 16 vCPUs (AMD EPYC, Intel Xeon).", "a search for a fragment's poses with the learned potential PET-MAD (121 atoms): 2,975 s on 16 vCPUs (Intel Xeon).", "a search for a step's saddles with the learned potential PET-MAD (121 atoms): 4,816 s on 16 vCPUs (Intel Xeon).", "rev-vdW-DF2 search for a saddle and its ends in our DFT code, with the learned potential PET-MAD choosing the steps (121 atoms): 5,068 s on 16 vCPUs (Intel Xeon).", "r²SCAN+rVV10 single point on a slab in our DFT code, with a search for lower electronic states, 2 runs (108 to 121 atoms): 256 to 324 s each on 16 vCPUs (AMD EPYC).", "optB88-vdW single point on a slab in our DFT code, with a search for lower electronic states, 2 runs (108 to 121 atoms): 131 to 135 s each on 16 vCPUs (Intel Xeon).", "RPBE single point on a slab in our DFT code, with a search for lower electronic states, 2 runs (108 to 121 atoms): 72 to 173 s each on 16 vCPUs (AMD EPYC, Intel Xeon).", "rev-vdW-DF2 force constants of an adsorbate by finite differences in our DFT code, 3 runs (121 atoms): 573 to 828 s each on 16 vCPUs (AMD EPYC)."]}